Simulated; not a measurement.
{"formula": "LiMnPaS4", "space_group": "Imma", "property": "altermagnetism and spin splitting", "method": {"name": "r²SCAN", "program": "dft", "known_error": "Its classing of a given order agreed with a second analysis for all 137 antiferromagnets in our tests, so it is as sure as the calculated order and structure."}, "notes": ["The values leave out spin–orbit coupling.", "The remaining notes are on the crystal's structure and ground state.", "Few compounds of Pa have been made, so a missing competing phase is likelier than usual.", "With spin–orbit coupling a gap in r²SCAN is usually too narrow, so it needn't be nearer the real one than the gap without.", "r²SCAN can choose the wrong magnetic order, or give one to a crystal that really has none."], "caution": "The crystal's structure or ground state is in some doubt; see the notes after the results.", "values": {"is_altermagnet": false, "largest_spin_moment_within_a_sphere_μB": 4.3, "best_other_order_less_best_altermagnet_meV_per_magnetic_atom": -9.0}, "structure": {"cell": {"a": 7.475, "b": 8.151, "c": 10.316}, "sites": [["Li", "4e", 0, 0.25, 0.6532], ["Mn", "4c", 0.25, 0.25, 0.25], ["Pa", "4a", 0, 0, 0], ["S", "8h", 0, 0.0325, 0.2502], ["S", "8i", 0.2337, 0.25, 0.9941]], "relaxed_in": "r²SCAN", "starting_structure": "a calculated one from the Alexandria database"}, "ground_state": {"method": "r²SCAN", "program": "dft", "energy_above_hull_meV_per_atom": 9, "magnetic_order": "antiferromagnetic"}, "notes_on_the_results": {"notes": ["In the calculated order, spins are opposed in all of the Mn–Mn pairs at 3.74 Å. The real crystal's pattern can be another.", "It isn't an altermagnet, since a translation takes one spin's atoms to the other's, which makes the two spins' bands the same at every k-point. Of the orders that were searched, the best altermagnet lies 9 meV per Mn higher. That compares the best order of each sort on the structure and k-points of the search's rougher runs, and so leaves out what each gains by relaxing.", "The remaining notes are on the crystal's structure and ground state.", "Without a U, the gap in r²SCAN of a compound with moments on an open d shell can be several times too narrow."]}}